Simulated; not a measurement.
{"material": "amorphous SiO₂/largely crystalline HfO₂ with an oxide layer of 50% Ga and 50% Sr", "family": "dipole layers between amorphous silica and largely crystalline hafnia", "design": {"dopant": "Sr", "codopant": "Ga", "share": 50}, "added_cations_1e14_per_cm2": {"Ga": 3.63, "Sr": 3.63}, "method": "Learned potentials made this structure. NEP89 quenched the two films, and PET-MAD relaxed them, and then, with every mass set to 25 u, melted the middle of the stack at 5000 K, held it at 3200 K for 4.5 ps, cooled it to 1400 K in 9 ps and then to 100 K, and relaxed it. r²SCAN at 500 eV (PAW, Γ point, dipole correction) then relaxed it for up to 12 steps, towards 0.12 eV/Å. Atoms tagged 0 stayed where the potentials put them, and those tagged 2 moved as one body. The undoped stacks' and crystalline oxides' values were calculated beforehand in the DFT code, with the same PAW files. A threshold shift is the vacuum step of a blank, which is the same stack with a layer of HfO₂, less this stack's.", "check_against_measurements": "This method missed its check: for six elements, differences between mean shifts were 0.32 V off, where 0.25 was allowed and predicting no change gives 0.44. That supports a large change's direction, and not its size. The other quantities are unchecked. No measured shift was compared for Ga. Measured with Sr alone, in other stacks: the most negative of five caps of unknown dose (Kirsch et al., Applied Physics Letters, 2008), whose shifts were 0.25 to 0.6 V in size (Sivasubramani et al., VLSI Symposium 2007).", "limits": "There is no silicon channel, gate metal or fixed charge, and the layer was put at the interface by hand. The potentials have no explicit long-range electrostatics. PET-MAD's energies favour large dipoles more than r²SCAN's do, so it probably exaggerates differences between layers. The slab's free faces can set its gap. The melt's height is fixed by an assumed volume for each oxide, which the added thickness mostly repeats.", "note": "This is one small glass. Its step scatters from glass to glass by 0.6 to 1.2 V, depending on the layer, so only the mean of many is a prediction. A state's shares are as the DFT code divides it among the atoms, and another division would give other shares.", "zero_of_the_shifts": "The blank only adds HfO₂ to HfO₂, which should shift nothing, yet its vacuum step lies 0.26 ± 0.05 V from that of the stack with no layer, for an unknown cause. So the zero of these shifts is unsure by about that much, and those from the blank were mostly more negative than the measured ones.", "threshold_shift_of_all_cells_V": {"mean": -0.615, "standard_error": 0.08, "cells": 128, "mean_from_the_stack_with_no_layer": -0.35}, "r2SCAN": {"vacuum_step_hafnia_less_silica_eV": -0.629, "slab_gap_eV": 3.814, "highest_filled_state_shares": {"Si": 0.0, "O": 0.96, "Hf": 0.04, "Ga": 0.0, "Sr": 0.0}, "lowest_empty_state_shares": {"Si": 0.09, "O": 0.61, "Hf": 0.04, "Ga": 0.16, "Sr": 0.1}, "threshold_shift_V": -1.454, "largest_force_left_eV_per_angstrom": 0.038, "dopants": {"Ga": {"effective_coordination_number": 4.06, "oxygen_bond_angstrom": 1.863, "share_of_its_oxygens_on_Si": 0.73, "share_of_its_oxygens_on_Hf": 0.27}, "Sr": {"effective_coordination_number": 5.56, "oxygen_bond_angstrom": 2.58, "share_of_its_oxygens_on_Si": 0.33, "share_of_its_oxygens_on_Hf": 0.81}}, "Si_O_Si_bridges": 40, "oxygens_on_one_Si": 16, "O_O_bonds": 0}, "structure_from_the_learned_potentials": {"cell_angstrom": [10.5, 10.5, 29.0], "elements": "Si Si Si O O Si O Si O O O O O Si O Si O Si O O O Si O O Si O O O O O Si Si Si O Si Si O Si O O O O Si O Si O O O O O Si Si O O O Si Si O O O Si O O Si O O O O O O O O Hf O O O Hf O O O O O O O O O O O Hf Hf O O O O Hf O Hf Hf Hf Hf Hf O O O O Hf O Hf O Hf Hf O O O O Hf O O Hf O Hf Hf Hf O O Hf Hf O Hf Hf O O O O Hf O O O O O O O O O O Ga Ga O O Sr O O Ga Sr O O Sr O O O Sr Ga", "tags": "100000100111101010100010000011111100110000011010001111111110111101101000122212212212222111111221112121211212122211211122211221112212212111221221111111111111111111", "positions_angstrom": [[4.631, 6.742, 11.933], [4.351, 6.326, 8.915], [2.448, 8.462, 8.066], [2.838, 4.144, 6.226], [7.627, 9.33, 5.368], [5.653, 1.527, 7.815], [5.143, 0.752, 9.119], [7.677, 0.293, 6.062], [6.146, 0.677, 6.496], [4.967, 5.259, 12.572], [5.782, 9.671, 13.198], [3.944, 6.4, 10.483], [3.656, 7.691, 12.835], [7.079, 5.138, 6.168], [7.423, 9.714, 11.044], [1.261, 4.443, 6.476], [2.571, 3.022, 14.377], [0.442, 7.311, 6.417], [3.725, 10.036, 11.05], [1.574, 8.473, 6.682], [0.241, 3.421, 5.674], [9.214, 2.897, 5.991], [8.952, 5.657, 12.23], [8.537, 1.519, 5.332], [8.112, 7.9, 5.998], [5.745, 7.101, 8.756], [7.882, 7.853, 7.619], [10.353, 6.924, 7.867], [9.465, 4.176, 10.087], [9.616, 0.232, 12.111], [0.076, 7.617, 9.39], [8.965, 10.152, 10.737], [6.843, 8.839, 12.286], [0.467, 6.215, 10.199], [7.291, 6.694, 8.608], [4.309, 4.074, 6.904], [4.178, 3.348, 11.025], [5.508, 3.85, 11.879], [3.362, 9.729, 8.414], [4.557, 2.524, 7.217], [8.149, 4.062, 5.607], [8.451, 0.153, 7.48], [8.473, 1.536, 8.349], [9.631, 8.757, 10.1], [3.703, 0.241, 9.632], [7.405, 5.312, 7.76], [1.456, 8.432, 9.329], [3.285, 7.091, 7.98], [7.002, 2.208, 8.418], [9.685, 7.836, 5.564], [2.167, 1.538, 13.717], [8.302, 5.079, 10.87], [8.095, 6.433, 9.96], [3.926, 5.225, 15.277], [6.865, 4.305, 11.022], [8.617, 3.535, 14.762], [2.695, 2.702, 10.831], [9.025, 0.964, 9.762], [1.591, 3.91, 10.557], [4.376, 4.826, 8.339], [3.645, 3.63, 15.461], [6.052, 7.51, 11.726], [2.984, 3.46, 16.94], [0.468, 4.658, 9.611], [0.984, 4.418, 8.095], [2.726, 1.573, 9.676], [9.886, 3.358, 13.693], [9.368, 2.627, 7.589], [2.475, 8.096, 19.809], [7.318, 6.586, 5.434], [1.026, 5.926, 5.838], [5.529, 4.662, 5.979], [1.382, 9.864, 19.385], [3.84, 6.314, 21.846], [6.327, 1.068, 23.605], [3.84, 9.814, 21.848], [6.491, 2.688, 19.554], [6.37, 6.314, 21.648], [1.122, 6.31, 21.669], [5.532, 9.524, 17.904], [6.326, 4.565, 23.602], [3.528, 1.06, 23.666], [2.398, 1.166, 19.124], [8.767, 8.062, 23.668], [1.082, 4.561, 23.625], [6.327, 8.07, 23.598], [9.097, 2.807, 21.854], [7.608, 4.688, 14.326], [6.59, 9.939, 19.565], [3.959, 8.055, 18.322], [5.228, 7.93, 19.953], [10.415, 4.733, 19.982], [8.915, 3.722, 16.333], [6.369, 9.821, 21.644], [2.379, 6.311, 23.249], [8.087, 6.334, 17.989], [1.374, 6.33, 19.562], [9.375, 4.65, 18.145], [10.214, 1.059, 22.148], [8.408, 6.556, 14.003], [7.62, 9.812, 23.233], [10.44, 7.99, 20.004], [1.124, 9.812, 21.668], [0.004, 2.937, 18.07], [2.806, 6.371, 17.954], [2.379, 2.81, 23.248], [7.756, 4.284, 19.335], [10.212, 4.559, 22.151], [0.114, 6.411, 17.882], [7.62, 6.312, 23.235], [2.379, 9.811, 23.249], [9.096, 9.81, 21.852], [7.726, 8.21, 19.67], [5.271, 3.027, 18.105], [6.372, 2.81, 21.646], [1.189, 2.647, 19.584], [4.435, 8.022, 16.153], [7.619, 1.075, 18.97], [7.62, 2.808, 23.234], [3.527, 8.061, 23.665], [4.958, 4.564, 22.129], [6.336, 9.056, 16.042], [6.661, 6.271, 19.482], [1.124, 2.805, 21.666], [3.842, 2.812, 21.85], [9.217, 8.017, 18.322], [3.955, 4.589, 18.36], [2.439, 4.41, 19.624], [4.957, 8.065, 22.127], [4.959, 1.064, 22.128], [8.109, 1.924, 14.538], [1.083, 8.063, 23.626], [8.766, 4.558, 23.666], [6.752, 7.122, 15.244], [10.213, 8.062, 22.151], [5.248, 4.699, 20.029], [0.024, 0.975, 20.049], [4.973, 2.747, 15.408], [1.083, 1.063, 23.625], [8.769, 1.058, 23.667], [5.275, 0.989, 20.043], [9.097, 6.311, 21.856], [3.526, 4.563, 23.663], [6.073, 0.391, 15.537], [5.367, 6.138, 17.828], [5.212, 6.352, 15.868], [9.733, 1.487, 13.374], [0.102, 9.485, 17.823], [2.046, 2.011, 12.158], [1.473, 7.847, 16.115], [10.254, 6.619, 14.608], [3.226, 0.326, 13.915], [6.139, 1.778, 14.372], [4.058, 1.057, 17.291], [8.065, 8.36, 13.221], [5.907, 2.596, 12.784], [0.846, 5.136, 12.915], [0.738, 1.041, 14.332], [8.09, 9.143, 16.974], [2.705, 9.465, 17.712], [9.276, 1.023, 17.154], [3.988, 9.57, 12.769]]}, "structure_after_r2SCAN": {"cell_angstrom": [10.5, 10.5, 29.0], "elements": "Si Si Si O O Si O Si O O O O O Si O Si O Si O O O Si O O Si O O O O O Si Si Si O Si Si O Si O O O O Si O Si O O O O O Si Si O O O Si Si O O O Si O O Si O O O O O O O O Hf O O O Hf O O O O O O O O O O O Hf Hf O O O O Hf O Hf Hf Hf Hf Hf O O O O Hf O Hf O Hf Hf O O O O Hf O O Hf O Hf Hf Hf O O Hf Hf O Hf Hf O O O O Hf O O O O O O O O O O Ga Ga O O Sr O O Ga Sr O O Sr O O O Sr Ga", "tags": "100000100111101010100010000011111100110000011010001111111110111101101000122212212212222111111221112121211212122211211122211221112212212111221221111111111111111111", "positions_angstrom": [[4.685, 6.677, 11.937], [4.351, 6.326, 8.915], [2.448, 8.462, 8.066], [2.838, 4.144, 6.226], [7.627, 9.33, 5.368], [5.653, 1.527, 7.815], [5.154, 0.745, 9.12], [7.677, 0.293, 6.062], [6.146, 0.677, 6.496], [5.066, 5.207, 12.564], [5.817, 9.886, 12.983], [3.974, 6.359, 10.493], [3.72, 7.607, 12.87], [7.079, 5.138, 6.168], [7.538, 9.641, 11.063], [1.261, 4.443, 6.476], [2.621, 2.773, 14.419], [0.442, 7.311, 6.417], [3.714, 9.951, 11.002], [1.574, 8.473, 6.682], [0.241, 3.421, 5.674], [9.214, 2.897, 5.991], [8.975, 5.492, 12.166], [8.537, 1.519, 5.332], [8.112, 7.9, 5.998], [5.745, 7.101, 8.756], [7.882, 7.853, 7.619], [10.353, 6.924, 7.867], [9.44, 4.106, 9.994], [9.843, 0.02, 11.992], [0.118, 7.549, 9.381], [9.05, 10.072, 10.664], [6.894, 8.827, 12.301], [0.47, 6.148, 10.186], [7.291, 6.694, 8.608], [4.309, 4.074, 6.904], [4.133, 3.302, 11.104], [5.538, 3.736, 11.901], [3.362, 9.729, 8.414], [4.557, 2.524, 7.217], [8.149, 4.062, 5.607], [8.451, 0.153, 7.48], [8.473, 1.536, 8.349], [9.631, 8.678, 9.998], [3.718, 0.219, 9.628], [7.405, 5.312, 7.76], [1.491, 8.375, 9.35], [3.285, 7.091, 7.98], [7.002, 2.208, 8.418], [9.685, 7.836, 5.564], [2.16, 1.339, 13.719], [8.281, 4.977, 10.806], [8.06, 6.378, 9.97], [4.384, 4.58, 15.376], [6.855, 4.199, 10.972], [8.696, 3.186, 14.688], [2.676, 2.629, 10.866], [9.036, 0.936, 9.75], [1.555, 3.819, 10.563], [4.376, 4.826, 8.339], [3.865, 3.045, 15.463], [6.035, 7.559, 11.723], [3.29, 2.838, 16.968], [0.458, 4.598, 9.607], [0.984, 4.418, 8.095], [2.728, 1.534, 9.685], [9.95, 3.106, 13.582], [9.368, 2.627, 7.589], [2.876, 7.517, 19.749], [7.318, 6.586, 5.434], [1.026, 5.926, 5.838], [5.529, 4.662, 5.979], [1.777, 9.305, 19.307], [4.28, 5.721, 21.744], [6.767, 0.475, 23.503], [4.28, 9.22, 21.746], [6.9, 2.13, 19.438], [6.809, 5.721, 21.546], [1.562, 5.717, 21.567], [5.885, 8.986, 17.894], [6.766, 3.972, 23.5], [3.968, 0.467, 23.564], [2.8, 0.608, 19.068], [9.207, 7.469, 23.566], [1.522, 3.968, 23.523], [6.767, 7.478, 23.496], [9.536, 2.214, 21.752], [7.791, 4.45, 14.356], [7.056, 9.39, 19.479], [4.346, 7.492, 18.304], [5.656, 7.335, 19.883], [10.831, 4.136, 19.864], [9.111, 3.166, 16.243], [6.809, 9.228, 21.542], [2.819, 5.718, 23.147], [8.49, 5.778, 17.903], [1.78, 5.735, 19.463], [9.761, 4.081, 18.033], [10.654, 0.466, 22.046], [8.56, 6.326, 13.954], [8.06, 9.219, 23.131], [10.851, 7.403, 19.9], [1.564, 9.219, 21.566], [0.388, 2.377, 17.92], [3.214, 5.8, 17.895], [2.818, 2.217, 23.146], [8.174, 3.72, 19.25], [10.651, 3.966, 22.049], [0.523, 5.826, 17.768], [8.06, 5.719, 23.133], [2.818, 9.218, 23.147], [9.536, 9.217, 21.75], [8.152, 7.639, 19.595], [5.724, 2.496, 17.941], [6.811, 2.217, 21.544], [1.577, 2.092, 19.462], [4.745, 7.482, 16.12], [8.047, 0.531, 18.861], [8.059, 2.215, 23.133], [3.967, 7.468, 23.563], [5.398, 3.971, 22.027], [6.706, 8.581, 16.087], [7.085, 5.7, 19.405], [1.564, 2.212, 21.564], [4.282, 2.22, 21.748], [9.632, 7.446, 18.24], [4.369, 4.021, 18.275], [2.862, 3.832, 19.55], [5.397, 7.472, 22.025], [5.399, 0.47, 22.026], [8.153, 1.619, 14.278], [1.523, 7.47, 23.524], [9.206, 3.965, 23.564], [7.068, 6.695, 15.308], [10.652, 7.468, 22.049], [5.665, 4.093, 19.926], [0.43, 0.401, 19.935], [4.973, 1.926, 15.223], [1.523, 0.47, 23.524], [9.209, 0.465, 23.565], [5.715, 0.424, 19.933], [9.537, 5.718, 21.754], [3.966, 3.97, 23.562], [6.481, -0.146, 15.447], [5.77, 5.605, 17.786], [5.572, 5.831, 15.88], [9.794, 1.25, 13.274], [0.517, 8.908, 17.714], [2.012, 1.918, 12.18], [1.922, 7.368, 16.078], [10.403, 6.35, 14.534], [3.186, 0.102, 13.86], [6.219, 1.152, 14.1], [4.458, 0.5, 17.275], [7.964, 8.241, 13.359], [5.944, 2.481, 12.779], [0.949, 4.815, 12.949], [0.741, 0.828, 14.33], [8.458, 8.662, 16.998], [3.1, 8.918, 17.674], [9.682, 0.484, 16.992], [3.996, 9.461, 12.697]]}, "run_times": ["melt and quench of 2 cells with the learned potential PET-MAD, 64 runs (162 atoms): 2,303 to 5,479 s each on 4 vCPUs (AMD EPYC, Intel Xeon).", "r²SCAN relaxation, 128 runs (162 atoms): 106 to 926 s each on 16 vCPUs (AMD EPYC, Intel Xeon).", "HSE06 single point, 4 runs (162 atoms): 407 to 569 s each on 16 vCPUs (AMD EPYC)."]}